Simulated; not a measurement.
{"formula": "Li2B2Se5", "space_group": "C2/c", "property": "spin–orbit splittings at the band edges", "method": {"name": "r²SCAN with spin–orbit coupling", "program": "dft", "known_error": "In our tests on 11 semiconductors with no atom heavier than tellurium, r²SCAN's split-off energies were typically 5% under the measured ones (in Carrier and Wei, arXiv:cond-mat/0403409), while its gaps are usually too narrow, and its spin splittings have had only one test against measurement (Sakano et al., arXiv:1205.3005)."}, "notes": ["The bands, and so the gap, were made self-consistent with spin–orbit coupling, with no atom moved.", "The crystal has an inversion, which with time reversal keeps every level twofold, so no band's spins are split.", "Coordinates of k are in the reciprocal axes of the conventional cell.", "The remaining notes are on the crystal's structure and ground state.", "The gap in r²SCAN is typically 20 to 30% too narrow, by our tests."], "values": {"r²SCAN_gap_without_the_coupling_eV": 1.96, "r²SCAN_gap_with_the_coupling_eV": 1.93, "valence_top_at": "Γ", "conduction_bottom_at": "zone-boundary point k = (1, 0, 0)", "valence_spin_splitting_meV": 0, "valence_spin_splitting_coefficient_α_eV_Å": 0, "conduction_spin_splitting_meV": 0, "conduction_spin_splitting_coefficient_α_eV_Å": 0}, "structure": {"cell": {"a": 10.71, "b": 5.333, "c": 12.472, "beta": 109.99}, "sites": [["Li", "8f", 0.1237, 0.0207, 0.4323], ["B", "8f", 0.141, 0.4475, 0.7077], ["Se", "4e", 0, 0.7543, 0.25], ["Se", "8f", 0.0655, 0.3384, 0.061], ["Se", "8f", 0.245, 0.3195, 0.3391]], "relaxed_in": "r²SCAN", "starting_structure": "a measured one from the Crystallography Open Database"}, "ground_state": {"method": "r²SCAN", "program": "dft", "energy_above_hull_meV_per_atom": 0, "magnetic_order": "none"}, "notes_on_the_results": {"notes": ["Without the coupling, neither edge is a threefold level that lies clear of the other bands, so no split-off energy is given."]}, "run_times": {"this_property": ["r²SCAN+SOC single point with band energies (18 atoms, 36 k-points, with a search for the band edges over many further k-points): 21 s on 16 vCPUs (AMD EPYC)."]}}